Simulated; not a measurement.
{"formula": "Li2PdH2", "space_group": "I4/mmm", "property": "plasma frequency and Fermi velocity", "method": {"name": "r²SCAN", "program": "The DFT code and BoltzTraP2 26.3.1", "known_error": "In our tests on 28 metals, its plasma frequencies missed the measured ones by 13% in the median and were mostly too high, most of all in the magnets Fe and FeSn, at 1.7 and 2.6 times the measured."}, "notes": ["BoltzTraP2 interpolated the bands from 918 irreducible k-points. The sums over the Fermi surface are at 300 K, without spin–orbit coupling. The plasma frequency is Drude's, unscreened. All electrons are taken to have one mean free path λ, which isn't calculated. Correlations that make electrons heavier are left out."], "structure": {"cell": {"a": 3.089, "c": 10.265}, "sites": [["Li", "4e", 0, 0, 0.3543], ["Pd", "2a", 0, 0, 0], ["H", "4e", 0, 0, 0.1627]], "relaxed_in": "r²SCAN", "starting_structure": "a calculated one from the Materials Project"}, "values": {"plasma_frequency_eV": 3.28, "rms_fermi_velocity_1e5_m_per_s": 7.89, "resistivity_times_mean_free_path_1e-16_ohm_m2": 37.4, "lowest_plasma_frequency_eV": 0.92, "highest_plasma_frequency_eV": 3.97, "resistivity_times_mean_free_path_along_best_axis_1e-16_ohm_m2": 25.6, "resistivity_times_mean_free_path_along_worst_axis_1e-16_ohm_m2": 468}, "ground_state": {"method": "r²SCAN", "program": "dft", "energy_above_hull_meV_per_atom": 0, "magnetic_order": "none"}, "notes_on_the_results": {"notes": ["The plasma frequency is 3.97 eV in the ab plane and 0.92 along c, with a root mean square of 3.28.", "The resistivity times λ is 25.6 × 10⁻¹⁶ Ω m² in the ab plane and 468 along c, with a harmonic mean of 37.4."]}, "run_times": {"this_property": ["r²SCAN single point with band energies, 4 runs (5 atoms, 972 k-points): from 5 s to 8 s (both of those: bands at 320 k-points) on 4 vCPUs (AMD EPYC), summing to 25 s.", "r²SCAN single point with band energies (5 atoms, 972 k-points, bands at 918 k-points): 8 s on 16 vCPUs (Intel Xeon).", "BoltzTraP2, band interpolation and Boltzmann transport, 3 runs (5 atoms, 2 bands): from 6 s (330 irreducible k-points) to 8 s (918 irreducible k-points) on 4 vCPUs (AMD EPYC), summing to 21 s.", "Together these used 5.2 vCPU-minutes."]}}